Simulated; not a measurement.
{"formula": "Ag13Ga2", "space_group": "P-1", "property": "Bader charges", "method": {"name": "r²SCAN, with Bader's analysis of the density", "program": "our DFT code", "known_error": "In our tests on over 100 crystals, our DFT code's and VASP's mean charges of an element differed by 0.01 e in the median, and by about 0.3 e at most, in perchlorates, where our DFT code's match a calculation with all the electrons."}, "notes": ["Sites are numbered by element in the order of the structure's list, and are given only where an element's atoms differ by 0.05 e or more.", "A Bader charge is not an oxidation state: in a salt it's usually smaller, and in an alloy it also counts how the atoms share the space.", "Our own script averages the atoms' charges, and gives any maximum of the density on a bond between two like atoms of a non-metal or metalloid to those atoms.", "Electrons between the atoms, as in an electride, count as an atom's unless the density has a maximum there."], "structure": {"cell": {"a": 5.019, "b": 7.08, "c": 7.674, "alpha": 109.17, "beta": 95.58, "gamma": 89.51}, "sites": [["Ag", "1a", 0, 0, 0], ["Ag", "2i", 0.1376, 0.2566, 0.7907], ["Ag", "2i", 0.1992, 0.4007, 0.1961], ["Ag", "2i", 0.2644, 0.5265, 0.5984], ["Ag", "2i", 0.3324, 0.6645, 0.0017], ["Ag", "2i", 0.3854, 0.8045, 0.406], ["Ag", "2i", 0.4707, 0.9297, 0.7997], ["Ga", "2i", 0.0699, 0.1385, 0.3939]], "relaxed_in": "r²SCAN", "starting_structure": "a calculated one from the Alexandria database"}, "values": {"mean_charges_e": {"Ag": -0.04, "Ga": 0.25}, "charges_of_unlike_sites_e": {"Ag1": -0.05, "Ag2": -0.05, "Ag3": -0.02, "Ag4": -0.04, "Ag5": 0.0, "Ag6": -0.07, "Ag7": -0.04}, "mean_basin_volumes_Å3": {"Ag": 17.3, "Ga": 15.6}}, "ground_state": {"method": "r²SCAN", "program": "our DFT code", "energy_above_hull_meV_per_atom": 11, "magnetic_order": "none"}, "run_times": {"this_property": ["Our DFT code, r²SCAN single point with Bader charges (15 atoms, 360 k-points): 68 s on 16 vCPUs (Intel Xeon)."]}}